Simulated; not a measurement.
{"formula": "Zn2CrSbO6", "space_group": "P2_1/m", "property": "a calculation that gave no result", "of": {"calculation": "magnetocrystalline anisotropy", "settings": {"functional": "r2SCAN", "self-consistent": false}}, "method": {"name": "magnetocrystalline anisotropy, for the crystal as relaxed in r²SCAN+U (U = 1 eV on Cr)", "program": "dft"}, "notes": ["The remaining notes are on the crystal's structure and ground state.", "In our tests on oxides, the gap in r²SCAN with a U missed measured ones by 0.5 eV on average, and was about as often too wide as too narrow.", "r²SCAN+U can choose the wrong magnetic order, or give one to a crystal that really has none."], "caution": "The crystal's structure or ground state is in some doubt; see the notes after the results.", "structure": {"cell": {"a": 5.16, "b": 7.596, "c": 5.227, "beta": 90.01}, "sites": [["Zn", "2e", 0.0116, 0.25, 0.4462], ["Zn", "2e", 0.518, 0.25, 0.9798], ["Cr", "2a", 0, 0, 0], ["Sb", "2d", 0.5, 0, 0.5], ["O", "2e", 0.6293, 0.25, 0.5761], ["O", "2e", 0.8866, 0.25, 0.0773], ["O", "4f", 0.1792, 0.0665, 0.6765], ["O", "4f", 0.3284, 0.0666, 0.1811]], "relaxed_in": "r²SCAN+U (U = 1 eV on Cr)", "starting_structure": "a calculated one from the Alexandria database"}, "ground_state": {"method": "r²SCAN+U", "program": "dft", "energy_above_hull_meV_per_atom": 93, "magnetic_order": "ferromagnetic", "kind_of_order_is_decided_in_this_method": false}, "notes_on_the_results": {"notes": ["The anisotropy is not settled, since spin–orbit coupling cants the spins or mixes the levels too strongly for second variation to hold. Second variation gives K = 0.0244 MJ/m³, which isn't given as a value. Spin–orbit coupling is added to the collinear state by second variation. In r²SCAN the spin moments within atomic spheres are Cr 2.44 μB. This calculation leaves out the U, so its moments and gap differ from the ground state's. The net spin moment gives μ₀M = 0.34 T. Without spin–orbit coupling, and on a rough k-mesh, the gap is about 1.6 eV. The finest k-mesh has 432 points, with 118 empty bands and a smearing of 0.05 eV.", "The remaining notes are on the crystal's structure and ground state.", "The magnetic order is undecided, since the lowest states are too close to rank with confidence.", "The gap depends on the order: in r²SCAN+U and on the same k-points, another state, with opposed spins and no net moment, has a gap that is 0.08 eV wider."]}, "run_times": {"this_calculation": ["r²SCAN single point with force-theorem magnetic anisotropy, 2 runs (20 atoms, 54 k-points, spin-polarised): 39 s and 57 s (432-point k-mesh for the non-self-consistent bands) on 16 vCPUs (AMD EPYC).", "pymatgen, Ewald sums of magnetic dipoles: 1 s on 4 vCPUs (Intel Xeon).", "Together these used 26 vCPU-minutes."]}}